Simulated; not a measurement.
{"formula": "Ba3Sr6In", "space_group": "P2_1/m", "property": "electric field gradients and quadrupole couplings", "method": {"name": "r²SCAN", "program": "dft", "known_error": "In our tests on 74 crystals, none a known magnet or with a U, 83 quadrupole couplings lay typically 10% from the measured ones, but small ones can be far off, and in four salts with nearly degenerate d orbitals Fe's Mössbauer splittings were mostly 1.6 to 3 times too large."}, "notes": ["The gradients are for atoms at rest. Vzz is the tensor's principal value of largest size. A coupling is the size of eQVzz/h, for the isotope's tabulated quadrupole moment Q (Stone, IAEA, INDC(NDS)-0833, 2021). A site's number counts its element's sites in the structure's order.", "Spin–orbit coupling is left out, which can move the gradients at and beside In. In our tests it moved some heavy elements' by next to nothing, and Bi's in Bi₂Se₃ by over half."], "caution": "Some of these results are doubtful; see the notes after them.", "values": {"sites": {"Ba1": {"Vzz_1e21_V_per_m2": null}, "Ba2": {"Vzz_1e21_V_per_m2": null}, "Ba3": {"Vzz_1e21_V_per_m2": -3.02, "asymmetry": 0.12, "isotope": "137Ba", "quadrupole_coupling_size_MHz": 17.2, "highest_NQR_line_MHz": 8.63}, "Sr1": {"Vzz_1e21_V_per_m2": -3.45, "asymmetry": 0.9, "isotope": "87Sr", "quadrupole_coupling_size_MHz": 25.5, "highest_NQR_line_MHz": 3.95}, "Sr2": {"Vzz_1e21_V_per_m2": null}, "Sr3": {"Vzz_1e21_V_per_m2": null}, "Sr4": {"Vzz_1e21_V_per_m2": null}, "Sr5": {"Vzz_1e21_V_per_m2": null}, "Sr6": {"Vzz_1e21_V_per_m2": 5.67, "asymmetry": 0.88, "isotope": "87Sr", "quadrupole_coupling_size_MHz": 41.8, "highest_NQR_line_MHz": 6.51}, "In": {"Vzz_1e21_V_per_m2": 13.2, "asymmetry": 0.4, "Vzz_axis": "along b", "isotope": "115In", "quadrupole_coupling_size_MHz": 247, "highest_NQR_line_MHz": 40.5}}}, "structure": {"cell": {"a": 14.611, "b": 4.278, "c": 17.653, "beta": 93.52}, "sites": [["Ba", "2e", 0.0308, 0.25, 0.2955], ["Ba", "2e", 0.1062, 0.25, 0.0784], ["Ba", "2e", 0.4376, 0.25, 0.8113], ["Sr", "2e", 0.2253, 0.25, 0.6605], ["Sr", "2e", 0.3774, 0.25, 0.0394], ["Sr", "2e", 0.5501, 0.25, 0.4138], ["Sr", "2e", 0.6909, 0.25, 0.6969], ["Sr", "2e", 0.812, 0.25, 0.1239], ["Sr", "2e", 0.8714, 0.25, 0.5162], ["In", "2e", 0.3113, 0.25, 0.4658]], "relaxed_in": "r²SCAN", "starting_structure": "a calculated one from the Alexandria database"}, "ground_state": {"method": "r²SCAN", "program": "dft", "energy_above_hull_meV_per_atom": 73, "magnetic_order": "ferrimagnetic", "kind_of_order_is_decided_in_this_method": false}, "notes_on_the_results": {"notes": ["The run for the nuclei lost most of the crystal's weak moments, so its values aren't those of the magnetic state.", "In 10²¹ V/m², Vzz comes out as −4.59 (asymmetry 0.39) at Ba1, −3.14 (asymmetry 0.35) at Ba2, +0.56 (asymmetry 0.62) at Sr2, −3.77 (asymmetry 0.15) at Sr3, −2.99 (asymmetry 0.67) at Sr4 and −1.12 (asymmetry 0.30) at Sr5. That isn't given as a value, since it changes much with the k-points.", "At In, a coarser mesh of k-points changes the gradient by 16%.", "By Löwdin's projections, In's p orbital along the axis of Vzz holds 0.68 electrons, and the two across it 0.95 each on average. These counts move charge from anions to cations, so they compare only between sites with like neighbours, and to about 0.03 electron. In our tests such counts followed large changes of a gradient, but not always those of about 10%.", "At Ba3, Sr1 and Sr6, a coarser mesh of k-points may change the gradient by up to a quarter, or by 0.04 × 10²¹ V/m² where it is small.", "Where the asymmetry is near 1, Vzz's sign and axis say little.", "The remaining notes are on the crystal's structure and ground state.", "The magnetic order is undecided, since a rougher run with opposed spins, which are slight within the atomic spheres, ended near or below parallel spins and wasn't followed up. DFT often gives a metal weak moments that the real one lacks, so this one's may not be real.", "In its magnetic order, a distortion shifts atoms by up to 0.08 Å, which is averaged out in the structure that is given."]}, "run_times": {"this_property": ["r²SCAN single point with electric field gradients, 2 runs (20 atoms, spin-polarised): 28 min (192 k-points) and 39 min (96 k-points) on 32 vCPUs (Intel Xeon).", "r²SCAN single point with electric field gradients, with its SCF unconverged, 2 runs (20 atoms, 96 k-points, spin-polarised): 21 to 35 min each on 16 vCPUs (Intel Xeon).", "r²SCAN single point, with its SCF unconverged (20 atoms, 96 k-points, spin-polarised): 32 min on 16 vCPUs (Intel Xeon).", "r²SCAN single point (20 atoms, 96 k-points, spin-polarised): 39 min on 32 vCPUs (Intel Xeon).", "Together these used 80 vCPU-hours."]}}